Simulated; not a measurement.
{"formula": "Ag2ZnSnTeS3", "space_group": "Cm", "property": "second-order optical susceptibility", "method": {"name": "r²SCAN perturbation theory to third order, for the electrons at low frequency with the ions held, on the structure from r²SCAN+rVV10", "program": "The DFT code, with our own scripts for the figures over directions", "known_error": "The error of these figures isn't known, since our tests against measurement counted no such run."}, "notes": ["The response has local fields but no excitons, and keeps r²SCAN's own gap, which is about 0.4 eV on its k-mesh, though a mesh can miss the band edges.", "A direction in square brackets is a lattice vector's.", "Where a cation has a lone pair, as Pb, Bi and Sn can, r²SCAN can greatly overstate the polar distortion, as it did in PbTiO₃ and Sn₂P₂S₆.", "The values leave out spin–orbit coupling.", "The remaining notes are on the crystal's structure and ground state.", "r²SCAN+rVV10 puts Cu's and Ag's filled d levels too high, so such a compound's gap is typically 0.6 to 1.1 eV too narrow, and can close."], "caution": "Some of these results are doubtful; see the notes after them.", "values": {"powder_d_pm_per_V": null, "largest_d_with_pump_and_harmonic_polarised_alike_pm_per_V": null}, "structure": {"cell": {"a": 8.11, "b": 7.781, "c": 7.404, "beta": 123.28}, "sites": [["Ag", "4b", 0, 0.2048, 0], ["Zn", "2a", 0.4929, 0, 0.458], ["Sn", "2a", 0.9841, 0, 0.4739], ["Te", "2a", 0.3864, 0, 0.7382], ["S", "2a", 0.8362, 0, 0.6823], ["S", "4b", 0.372, 0.2468, 0.2395]], "relaxed_in": "r²SCAN+rVV10", "starting_structure": "a calculated one from the Open Quantum Materials Database"}, "ground_state": {"method": "r²SCAN+rVV10", "program": "dft", "energy_above_hull_meV_per_atom": 80, "magnetic_order": "none"}, "notes_on_the_results": {"notes": ["This run failed a check, so its figures are only in these notes, as calculated, and aren't given as values. In r²SCAN+rVV10 the least direct gap is only 0.33 eV, under our limit of 0.7 eV, below which a response of third order depends strongly on the gap, and may not be converged.", "d = χ⁽²⁾/2 in pm/V, with x along a, y along b and z normal to both: d₃₂ = +163, d₁₁ = −106, d₃₃ = +65.4, d₃₁ = +57.3, d₁₃ = −15.8, d₁₂ = +10.1, and symmetry gives the rest.", "Kurtz and Perry's root mean square over orientations, as for a powder, is 136 pm/V. With the pump and its harmonic polarised alike, d reaches 202 pm/V, along [122].", "The electrons' refractive index at low frequency is 2.809 for light polarised along b; 2.834 at θ = 84° from z and φ = 180° from x; 2.860 at θ = 6° from z and φ = 0° from x (x lies along a, and z is normal to a and b). Miller's ratio, the powder's d over the cube of the mean susceptibility of 7.03, is 0.391 pm/V. The run bounds its own numerical error at 0.64 pm/V in an entry of d."]}, "run_times": {"this_property": ["r²SCAN DFPT Raman tensors and χ⁽²⁾ with their ground state (8 atoms, 48 k-points, 384-point k-mesh for the density and further k-points of its own for the field's response): 16 min on 16 vCPUs (AMD EPYC)."]}}